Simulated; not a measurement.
{"formula": "CsAuF4", "space_group": "Immm", "property": "Bader charges", "method": {"name": "r²SCAN, with Bader's analysis of the density", "program": "our DFT code", "known_error": "In our tests on over 100 crystals, our DFT code's and VASP's mean charges of an element differed by 0.01 e in the median, and by about 0.3 e at most, in perchlorates, where our DFT code's match a calculation with all the electrons."}, "notes": ["A Bader charge is not an oxidation state: in a salt it's usually smaller, and in an alloy it also counts how the atoms share the space.", "Our own script averages the atoms' charges, and gives any maximum of the density on a bond between two like atoms of a non-metal or metalloid to those atoms.", "The values leave out spin–orbit coupling.", "The remaining notes are on the crystal's structure and ground state.", "In our tests on compounds of Rh, Ir, Pd, Pt or Au with oxygen or a halogen, the gap in r²SCAN was typically 30 to 50% narrower than HSE06's, which may itself be too wide.", "With spin–orbit coupling a gap in r²SCAN is usually too narrow, so it needn't be nearer the real one than the gap without."], "values": {"mean_charges_e": {"Cs": 0.95, "Au": 1.53, "F": -0.62}, "mean_basin_volumes_Å3": {"Cs": 33.6, "Au": 18.6, "F": 15.1}}, "structure": {"cell": {"a": 5.384, "b": 6.64, "c": 12.676}, "sites": [["Cs", "4i", 0, 0, 0.2162], ["Au", "2b", 0, 0.5, 0.5], ["Au", "2d", 0.5, 0, 0.5], ["F", "4g", 0, 0.2095, 0], ["F", "4j", 0.5, 0, 0.3472], ["F", "8l", 0, 0.2983, 0.3899]], "relaxed_in": "r²SCAN", "starting_structure": "a calculated one from the Materials Project"}, "ground_state": {"method": "r²SCAN", "program": "our DFT code", "energy_above_hull_meV_per_atom": 0, "magnetic_order": "none"}, "run_times": {"this_property": ["Our DFT code, r²SCAN single point with Bader charges (12 atoms, 160 k-points): 15 s on 4 vCPUs (AMD EPYC)."]}}